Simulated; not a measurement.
{"formula": "K2PbNp3S8", "space_group": "R3m", "property": "effective masses", "method": {"name": "r²SCAN+rVV10 without spin–orbit coupling or phonons, as the bare bands' conductivity masses, averaged over each edge's carriers at 300 K", "program": "The DFT code and BoltzTraP2 26.3.1"}, "notes": ["A carrier's mass is the harmonic mean over directions.", "The distance to the next band is the least at one k-point, among the states within 0.1 eV of the edge.", "The masses are averaged over magnetic domains.", "The moments are held in their order, which a real crystal may have lost at 300 K. Another order, even of nearly the same energy, can halve or double a heavy mass.", "In reality an actinide's 5f bands are much changed by spin–orbit coupling and by correlation, which are left out, so the figures for any edge that is made of them are only a rough guide.", "The remaining notes are on the crystal's structure and ground state.", "A partly filled 5f shell has several states in r²SCAN, and a calculation can end in one that is up to 0.1 eV per atom above the lowest, with another gap and another ranking of the magnetic orders.", "The ground state's moments on neptunium are the spins alone, without the orbital moments that spin–orbit coupling brings. The real moments on neptunium, and their order, may be quite different, or they may vanish.", "r²SCAN puts the filled 5f levels of neptunium too high and the empty ones too low, so the real gap may be much wider than r²SCAN's.", "With spin–orbit coupling a gap in r²SCAN+rVV10 is usually too narrow, so it needn't be nearer the real one than the gap without.", "r²SCAN+rVV10 can choose the wrong magnetic order, or give one to a crystal that really has none."], "caution": "Some of these results are doubtful; see the notes after them.", "values": {"electron_mass_mₑ": 17, "electron_masses_by_direction_mₑ": {"in the ab plane": 20, "along c": 12}, "electron_density_of_states_mass_mₑ": 7.5, "effective_density_of_conduction_states_at_300_K_per_cm3": 5.1e+20, "distance_to_the_next_conduction_band_of_its_spin_eV": 0.02, "hole_mass_mₑ": 18, "hole_masses_by_direction_mₑ": {"in the ab plane": 15, "along c": 27}, "hole_density_of_states_mass_mₑ": 7.5, "effective_density_of_valence_states_at_300_K_per_cm3": 5.2e+20, "distance_to_the_next_valence_band_of_its_spin_eV": 0.01}, "structure": {"cell": {"a": 8.127, "c": 22.457}, "sites": [["K", "3a", 0, 0, 0], ["K", "3a", 0, 0, 0.3655], ["Pb", "3a", 0, 0, 0.6152], ["Np", "9b", 0.1686, 0.8314, 0.8313], ["S", "3a", 0, 0, 0.2294], ["S", "3a", 0, 0, 0.7694], ["S", "9b", 0.1519, 0.8481, 0.103], ["S", "9b", 0.1756, 0.8244, 0.5643]], "relaxed_in": "r²SCAN+rVV10", "starting_structure": "a calculated one from the Alexandria database"}, "ground_state": {"method": "r²SCAN+rVV10", "program": "dft", "energy_above_hull_meV_per_atom": 101, "magnetic_order": "antiferromagnetic"}, "notes_on_the_results": {"notes": ["The gap of these bands, 1.06 eV, is well under HSE06's, 2.25, so their edges may be other states than the real ones, or have other shapes.", "The magnetic cell is twice as large as the crystal's primitive cell. That folds the bands, so the next band can be the same one, brought from another wavevector."], "on_the_method": {"known_error": "We have no test on magnets or on bands as narrow as its electrons' and holes', whose masses depend strongly on the functional, and whose real carriers often hop as small polarons."}}, "run_times": {"this_property": ["r²SCAN+rVV10 single point with band energies, 4 runs (28 atoms, 64 k-points, spin-polarised): from 7.5 min (bands at 21 k-points) to 54 min (bands at 320 k-points) on 16 vCPUs, summing to 88 min.", "BoltzTraP2, band interpolation and Boltzmann transport (28 atoms, 30 bands, 106 irreducible k-points): 4 s on 4 vCPUs (Intel Xeon).", "Together these used 23 vCPU-hours."]}}